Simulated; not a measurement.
{"formula": "Cu3Ag", "space_group": "C2/m", "property": "orbital make-up of the electronic states", "method": {"name": "r²SCAN, with Löwdin's projections of the states", "program": "our DFT code", "known_error": "In our tests on 61 crystals, our DFT code and VASP agreed within 0.05 eV on a centre and 1 point on a share nine times in ten, but another choice of orbitals often changes a share by 10 to 60% of itself, and typically moves a centre by 0.1 eV, or by 0.3 for an early metal's d and 0.7 for a metal's p."}, "notes": ["Our DFT code projects the states on free atoms' orbitals, made orthogonal by Löwdin's method, and our own script averages over energy, so counts and shares are approximate.", "A shell's centre is the mean energy of the middle 80% of its filled states, over all its element's atoms, and its marks are the means around their 10% and 90% points. Its count includes its share of the bonds, so a formally empty shell has one too.", "Energies are from the Fermi level, and states are counted down to −12 eV. A shell may have gaps between its marks, so its centre is a mean and needn't be a level. Weight in a distant band can pull a mark far out, and the centre too.", "Densities of states are of both spins, and are converged to about 5%, except beside narrow peaks and in dips. Those at the Fermi level are averaged over about 0.1 eV, so beside a steep edge they take in its tail."], "caution": "Some of these results are doubtful; see the notes after them.", "structure": {"cell": {"a": 9.142, "b": 5.298, "c": 4.538, "beta": 109.49}, "sites": [["Cu", "4i", 0.1198, 0, 0.238], ["Cu", "8j", 0.1237, 0.2398, 0.7546], ["Ag", "4i", 0.3709, 0, 0.7337]], "relaxed_in": "r²SCAN", "starting_structure": "a calculated one from the Open Quantum Materials Database"}, "values": {"filled_shells": {"Cu 3d": {"electrons_per_atom": 9.8, "centre_eV": -2.79, "lower_mark_eV": -4.3, "upper_mark_eV": -1.8}, "Ag 4d": {"electrons_per_atom": 9.8, "centre_eV": -5.4, "lower_mark_eV": -6.4, "upper_mark_eV": -3.0}}, "states_at_the_fermi_level_per_eV_per_atom": 0.27, "mean_states_per_eV_per_atom_in_ranges_from_the_fermi_level": {"−1.5 to 0 eV": 0.31, "−0.3 to 0 eV": 0.25, "0 to 0.3 eV": 0.29, "0 to 1.5 eV": 0.26}, "shares_at_the_fermi_level_percent": {"Cu 3d": 24, "Ag 4d": 5, "the rest": 71}, "states_at_the_fermi_level_per_eV_per_atom_of_its_element": {"Cu 3d": 0.085, "Ag 4d": 0.052}}, "ground_state": {"method": "r²SCAN", "program": "our DFT code", "energy_above_hull_meV_per_atom": 95, "magnetic_order": "none"}, "notes_on_the_results": {"notes": ["Within 1.5 eV of the Fermi level the density of states, per eV and atom and averaged over about 0.1 eV, is highest (0.41) at the lower end of that range. Within 1.5 eV of the Fermi level it is lowest (0.24) at +1.10 eV.", "The rest of the states lies in shells that aren't named, such as most elements' outer s, or in no orbital, as between the atoms. At the Fermi level it is so large that the named shells are a poor description. Most metals' empty p shells aren't projected on, so their neighbours' counts and shares take in part of that weight.", "The remaining notes are on the crystal's structure and ground state.", "Another structure of this formula, one from OQMD in space group P4/nmm, lies 37 meV per atom below the crystal."]}, "run_times": {"this_property": ["Our DFT code, r²SCAN single point with density of states (8 atoms, 8×8×8 k-mesh, 15×15×15 k-mesh for the density of states): 24 s on 16 vCPUs (AMD EPYC)."]}}